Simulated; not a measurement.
{"material": "amorphous Si₇₄Zr₁₆B₁₀ oxide", "nominal_atomic_percent": {"B": 3.39, "O": 66.1, "Si": 25.08, "Zr": 5.42}, "how_its_cells_were_made": "The learned potential PET-MAD-S 1.6 cooled 6 melts of about 99 atoms (starting temperature 4300 to 4500 K) at 120 K/ps, with its pressure corrected to DFT's, to 45% of their starting temperature, and then to 300 K in a few ps. VASP, in r²SCAN+rVV10 without spin, then relaxed each glass's atoms and volume at 0 K. Springs kept the hot anions from pairing. So fast a quench leaves more disorder than a real glass has, and the composition may really crystallise or unmix.", "caution": "Some of these results are doubtful; see the notes after them.", "cells": 6, "density": {"method": "The volume that VASP's r²SCAN+rVV10 gave after the learned potential's quench.", "known_error": "It was 4% from the measured density (root mean square) in 45 oxide glasses and dense films.", "g_per_cm3": 2.66}, "thermal_conductivity": {"method": "Calculated by the harmonic theory of Allen and Feldman, in r²SCAN+rVV10 without spin, by our plane-wave PAW DFT code. That relaxed each cell's atoms again at its volume, to 0.003 eV/Å, and found its force constants by perturbation theory, at 500 eV and Γ. They were interpolated to 4×4×4 wavevectors, with the long-ranged forces of the Born charges. A mode's diffusivity sums its couplings to the others by the heat flux, and we gave that sum's delta function a Gaussian's standard deviation of 1.5 meV, which is four spacings of the lower half of the modes. The modes have Bose–Einstein statistics, and the structure is frozen at every temperature. Anharmonicity, the long free paths of sound waves, any electrons' heat and a film's interfaces are left out.", "known_error": "It usually reads low, and it failed its check on films. For about 55 bulk oxide glasses at room temperature, it gave a median 0.8 of the measured value, and 0.65 to 1.1 for eight in ten. About a quarter of those were measured as diffusivities, which we multiplied by our own heat capacities. For 19 oxide and nitride films the median was 0.8 too, but that range was 0.5 to 1.6, and it predicted the changes between one laboratory's films no better than assuming none. In–Zn and In–Ga–Zn oxides read 0.45 to 0.75, and no oxide of Hf or Zr could be checked. Other temperatures are nearly unchecked, and the cold values can be much lower still, as Si₃N₄'s was at 100 K.", "numerical_tests": "In tests on three to fourteen oxide cells each, other k-points, a higher cutoff or HSE06 moved the value at 300 K by under 2%. Twice the atoms moved Al₂O₃'s by 2%, and SiO₂'s by −1 ± 8%. VASP's force constants, with our own sum, agreed within 3% in two cells.", "cautions": ["Some of these results are doubtful; see the notes after them."], "at_300_k_w_per_m_k": 0.748, "its_standard_error_over_the_cells": 0.02, "by_cell_at_300_k_w_per_m_k": {"1": 0.714, "2": 0.705, "3": 0.759, "4": 0.684, "5": 0.778, "6": 0.851}, "thermal_diffusivity_at_300_k_mm2_per_s": 0.425, "by_temperature_w_per_m_k": {"100 K": 0.399, "150 K": 0.535, "200 K": 0.628, "250 K": 0.696, "300 K": 0.748, "400 K": 0.822, "500 K": 0.869, "600 K": 0.901}, "notes_on_the_results": {"cautions": ["In cells 2, 5 and 6, some interpolated modes away from Γ are imaginary, and are left out."]}}, "minimum_thermal_conductivity": {"method": "Cahill and Pohl's formula, for comparison, with the speeds of sound from Voigt's averages of VASP's r²SCAN+rVV10 elastic constants. For those a learned potential proposed how the ions follow a strain.", "known_error": "For about 75 oxides and nitrides, the value at 300 K was a median 1.0 times the measured one, and 0.7 to 1.6 for eight in ten. Such cells' Young's moduli average about a fifth under the measured ones, so the speeds are probably a tenth low.", "longitudinal_and_transverse_speeds_km_per_s": [4.98, 2.96], "at_300_k_w_per_m_k": 0.93, "at_high_temperature_w_per_m_k": 1.0}, "thermodynamics": {"method": "Our harmonic sums over the same r²SCAN+rVV10 modes of our DFT code, at constant volume.", "known_error": "They weren't checked against measurements. They leave out anharmonicity, expansion, the glass transition and the configurational entropy.", "heat_capacity_j_per_g_k": {"100 K": 0.247, "150 K": 0.379, "200 K": 0.491, "250 K": 0.584, "300 K": 0.662, "400 K": 0.78, "500 K": 0.86, "600 K": 0.915}, "vibrational_entropy_at_300_k_j_per_k_and_mole_of_atoms": 15.0, "zero_point_energy_mev_per_atom": 101.0}, "vibrations": {"method": "Our sums over the same harmonic r²SCAN+rVV10 modes and Allen–Feldman diffusivities of our DFT code, with the cells pooled. A participation ratio is 1 where all atoms share a mode's energy equally.", "known_error": "They weren't checked against measurements. In four cells of various glasses, VASP's wavenumbers agreed within about 5 cm⁻¹ (root mean square). So small a cell describes the lowest band poorly, and overstates a localised mode's participation ratio.", "columns": ["per cent of the modes", "their mean diffusivity in mm²/s", "per cent of the conductivity at 300 K", "their mean participation ratio at Γ", "per cent of the infrared intensity at Γ, by the Born charges of every cell"], "by_wavenumber_per_cm": {"0 to 100": [6.9, 0.835, 22.1, 0.39, 0.2], "100 to 200": [12.3, 0.623, 28.4, 0.45, 0.8], "200 to 300": [12.6, 0.441, 19.1, 0.45, 2.1], "300 to 400": [12.3, 0.335, 12.7, 0.45, 4.8], "400 to 500": [10.7, 0.265, 7.6, 0.39, 8.5], "500 to 600": [7.1, 0.19, 3.0, 0.29, 4.7], "600 to 700": [5.7, 0.189, 2.0, 0.26, 4.3], "700 to 800": [5.5, 0.232, 1.9, 0.27, 4.9], "800 to 900": [5.6, 0.135, 0.9, 0.18, 6.5], "900 to 1000": [5.8, 0.121, 0.6, 0.14, 19.4], "1000 to 1100": [7.1, 0.222, 1.0, 0.2, 24.8], "1100 to 1200": [5.3, 0.251, 0.6, 0.17, 9.6], "1200 to 1300": [1.4, 0.157, 0.1, 0.07, 2.0], "1300 to 1400": [1.0, 0.118, 0.0, 0.04, 4.9], "1400 to 1500": [0.7, 0.089, 0.0, 0.03, 2.0], "2000 to 2100": [0.1, 0.029, 0.0, 0.02, 0.7]}}, "dielectric_response": {"method": "Perturbation theory in r²SCAN+rVV10 by our DFT code, on a shifted 2×2×2 mesh, with the ions' part from the harmonic modes at Γ. One soft mode can dominate that part in a cell, so these are medians over every cell.", "known_error": "These weren't themselves checked against measurements. In 356 oxide cells both constants were a median 2% above those of a method in VASP, whose static constant erred by about 25% against measured oxides. That one was 1.6 to 1.8 times too high for five of nine films with much La or Zr, and only 0.4 to 0.6 of the four highest measured constants, those of Nb₂O₅, SrTa₂O₆, LaLuO₃ and a bismuth borate.", "electronic_dielectric_constant": 2.43, "static_dielectric_constant": 5.31, "mean_born_charges_e": {"B": 2.28, "O": -1.72, "Si": 3.31, "Zr": 4.27}}, "notes_on_the_results": {"caution": ["In these cells, as last relaxed in r²SCAN+rVV10 by our DFT code, boron has only two neighbours within 2 Å at 2 of 20 sites. The learned potential's fast quench often leaves such atoms, which a real glass needn't have. In r²SCAN+rVV10, cells with them typically have a harmonic mode at 1,800 to 2,100 cm⁻¹, which cells without them lack."]}, "run_times": ["r²SCAN+rVV10 relaxation, perturbation theory with a field and Allen–Feldman sums in our DFT code, 6 runs (98 to 100 atoms): 403 to 467 s each on 16 vCPUs (AMD EPYC)."]}